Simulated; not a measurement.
{"formula": "CsCaBiF6", "space_group": "Imma", "property": "orbital make-up of the electronic states", "method": {"name": "r²SCAN, with Löwdin's projections of the states", "program": "our DFT code", "known_error": "In our tests on 61 crystals, our DFT code and VASP agreed within 0.05 eV on a centre and 1 point on a share nine times in ten, but another choice of orbitals often changes a share by 10 to 60% of itself, and typically moves a centre by 0.1 eV, or by 0.3 for an early metal's d and 0.7 for a metal's p."}, "notes": ["Our DFT code projects the states on free atoms' orbitals, made orthogonal by Löwdin's method, and our own script averages over energy, so counts and shares are approximate.", "A shell's centre is the mean energy of the middle 80% of its filled states, over all its element's atoms, and its marks are the means around their 10% and 90% points. Its count includes its share of the bonds, so a formally empty shell has one too.", "What a shell has below the lowest energy that is counted, as in the 2s bands of N, O and F, is left out, so its count can be short.", "Energies are from the valence-band top, and states are counted down to −12 eV, or −17 for Cs 5p and Bi 6s. A shell may have gaps between its marks, so its centre is a mean and needn't be a level. Weight in a distant band can pull a mark far out, and the centre too.", "The shares of the highest filled and the lowest empty state are means over any states that are degenerate with them. Those within 0.3 eV can differ, since a flatter band nearby can outweigh that state.", "The rest of the states lies in shells that aren't named, such as most elements' outer s, or in no orbital, as between the atoms. Most metals' empty p shells aren't projected on, so their neighbours' counts and shares take in part of that weight.", "The empty d shell of Ca is projected on for the shares, and not for the counts.", "The empty d shell of Cs isn't projected on, so the other atoms' shares take in part of that weight.", "The d shell of Ca is wide enough to take in part of the neighbours' states, so its weight in the filled states can be too high.", "These states are calculated without spin–orbit coupling, which would split Bi 6p and Cs 5p.", "The remaining notes are on the crystal's structure and ground state.", "Without spin–orbit coupling, the gap in r²SCAN of a compound of Pb, Bi or Po can be far wider than the real one, as it is in PbTe and Bi₂Te₃.", "With spin–orbit coupling a gap in r²SCAN is usually too narrow, so it needn't be nearer the real one than the gap without."], "values": {"filled_shells": {"Cs 5p": {"electrons_per_atom": 6.0, "centre_eV": -6.61, "lower_mark_eV": -6.8, "upper_mark_eV": -6.5}, "Bi 6s": {"electrons_per_atom": 1.9, "centre_eV": -7.24, "lower_mark_eV": -9.4, "upper_mark_eV": -0.3}, "Bi 6p": {"electrons_per_atom": 0.9, "centre_eV": -4.16, "lower_mark_eV": -4.9, "upper_mark_eV": -3.3}, "F 2p": {"electrons_per_atom": 5.7, "centre_eV": -2.64, "lower_mark_eV": -4.0, "upper_mark_eV": -1.7}}, "shares_within_0.3_eV_of_the_valence_band_top_percent": {"F 2p": 70, "Bi 6s": 26, "Ca 3d": 1, "Bi 6p": 1, "the rest": 2}, "shares_within_0.3_eV_of_the_conduction_band_bottom_percent": {"Bi 6p": 76, "F 2p": 10, "the rest": 13}, "shares_of_the_highest_filled_state_percent": {"F 2p": 71, "Bi 6s": 28, "the rest": 1}, "shares_of_the_lowest_empty_state_percent": {"Bi 6p": 73, "F 2p": 10, "the rest": 17}}, "structure": {"cell": {"a": 8.182, "b": 8.47, "c": 11.961}, "sites": [["Cs", "4e", 0, 0.25, 0.5513], ["Ca", "4c", 0.25, 0.25, 0.25], ["Bi", "4a", 0, 0, 0], ["F", "4e", 0, 0.25, 0.3118], ["F", "4e", 0, 0.25, 0.9262], ["F", "16j", 0.2073, 0.0669, 0.1143]], "relaxed_in": "r²SCAN", "starting_structure": "a calculated one from the Alexandria database"}, "ground_state": {"method": "r²SCAN", "program": "our DFT code", "energy_above_hull_meV_per_atom": 95, "magnetic_order": "none"}, "notes_on_the_results": {"notes": ["The highest energy at which Cs 5p holds most of the states is −6.42 eV, and the next band begins 1.30 eV above that."]}, "run_times": {"this_property": ["Our DFT code, r²SCAN single point with density of states, 2 runs (18 atoms, 5×5×5 k-mesh, 10×10×10 k-mesh for the density of states): 67 to 70 s each on 16 vCPUs (Intel Xeon).", "Of these, the runs added for the analysis of the shells (methods run: r²SCAN) used 19 vCPU-minutes.", "Of these, the runs added for the analysis of the band edges (methods run: r²SCAN) used 18 vCPU-minutes.", "A calculation may also rest on runs that weren't added for it."]}}